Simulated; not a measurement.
{"series": "Core levels after adsorption of compounds of B on bare NiSi(010), in the setting Pnma, whose b is the shortest axis", "what_changes": "the ligands", "about": "These values are gathered from the members' own records, and the series may have further members that aren't given here. A pair of members is compared in the methods that have both. The methods disagree on it if two put it in opposite orders, each by more than any stated margin, and it's otherwise too close to tell if one is within that margin. Signs are counted likewise. A percentage is null where the mean size is within the margin. Agreement between methods doesn't show that they're right.", "quantities": [{"quantity": "B 1s binding energy from the Fermi level, in eV", "methods_and_checks": ["Plane-wave PAW DFT in VASP 6.6.1, as the difference of total energies with and without a core hole, corrected on a surface for the hole's periodic images. Each functional takes the same structure, which r²SCAN+rVV10 in our DFT code relaxed, mostly from a learned potential's proposal. Each element's binding energies are tied to one measured line, so the functionals' agreement on their size shows little, and it's their changes between members that test them. The runs have a frozen core, and on our test molecules r²SCAN's 2p shifts of Al, Si, P and S were on average 6 to 7% larger than all-electron PySCF's, by up to 0.6 eV, and some metals' were off by as large a share or more. A small shift whose initial- and final-state parts nearly cancel can be off by a larger one. A member with unlike atoms of an element gives the sort that its note names. Unless the quantity names an element, that atom can be of another element from one member to the next, as the one that binds comes first. Outside metals each face has its own zero, its vacuum level, so a change of binding energy between faces includes that of their potentials, and spectra wouldn't show it as it stands. Members can differ in their site and coverage, and their own records have the known errors."], "members": [{"member": "BH3", "note": "1s of B in BH3, bonded to 3 H, and to Si and 2 Ni of the surface; its sort is unchecked against measurements", "r²SCAN": 188.66, "RPBE": 189.03, "PBEsol": 188.94}, {"member": "BCl3", "note": "1s of B in BCl3, bonded to 3 Cl, and to Si of the surface; its sort is unchecked against measurements", "r²SCAN": 191.28, "RPBE": 191.53, "PBEsol": 191.49}, {"member": "BMe3", "note": "1s of B in BMe3, bonded to 3 C, and to Si and Ni of the surface; its sort is unchecked against measurements", "r²SCAN": 189.22, "RPBE": 189.53, "PBEsol": 189.51}], "agreement": {"margin": 0.1, "all methods": {"on_each_member's_sign": {"agree": 3, "disagree": 0}, "on_each_pair's_order": {"agree": 3, "disagree": 0}}, "RPBE against r²SCAN": {"on_each_member's_sign": {"agree": 3, "disagree": 0}, "on_each_pair's_order": {"agree": 3, "disagree": 0}, "mean_difference": 0.31, "mean_absolute_difference_as_percent_of_the_mean_size": 0.2, "mean_absolute_difference_in_changes_between_members_as_percent_of_their_mean_size": 4.6}, "PBEsol against r²SCAN": {"on_each_member's_sign": {"agree": 3, "disagree": 0}, "on_each_pair's_order": {"agree": 3, "disagree": 0}, "mean_difference": 0.26, "mean_absolute_difference_as_percent_of_the_mean_size": 0.1, "mean_absolute_difference_in_changes_between_members_as_percent_of_their_mean_size": 3.1}}}, {"quantity": "shift of the named atom's line from the free molecule's, in eV", "methods_and_checks": ["Plane-wave PAW DFT in VASP 6.6.1, as the difference of total energies with and without a core hole, corrected on a surface for the hole's periodic images. Each functional takes the same structure, which r²SCAN+rVV10 in our DFT code relaxed, mostly from a learned potential's proposal. Each element's binding energies are tied to one measured line, so the functionals' agreement on their size shows little, and it's their changes between members that test them. The runs have a frozen core, and on our test molecules r²SCAN's 2p shifts of Al, Si, P and S were on average 6 to 7% larger than all-electron PySCF's, by up to 0.6 eV, and some metals' were off by as large a share or more. A small shift whose initial- and final-state parts nearly cancel can be off by a larger one. A member with unlike atoms of an element gives the sort that its note names. Unless the quantity names an element, that atom can be of another element from one member to the next, as the one that binds comes first. Outside metals each face has its own zero, its vacuum level, so a change of binding energy between faces includes that of their potentials, and spectra wouldn't show it as it stands. Members can differ in their site and coverage, and their own records have the known errors."], "members": [{"member": "BH3", "note": "1s of B in BH3, bonded to 3 H, and to Si and 2 Ni of the surface; counted from free BH3's B bonded to 3 H; its sort is unchecked against measurements", "r²SCAN": -4.46, "RPBE": -4.65, "PBEsol": -4.52}, {"member": "BCl3", "note": "1s of B in BCl3, bonded to 3 Cl, and to Si of the surface; counted from free BCl3's B bonded to 3 Cl; its sort is unchecked against measurements", "r²SCAN": -3.98, "RPBE": -3.91, "PBEsol": -3.76}, {"member": "BMe3", "note": "1s of B in BMe3, bonded to 3 C, and to Si and Ni of the surface; counted from free BMe3's B bonded to 3 C; its sort is unchecked against measurements", "r²SCAN": -1.98, "RPBE": -2.1, "PBEsol": -1.92}], "agreement": {"margin": 0.1, "all methods": {"on_each_member's_sign": {"agree": 3, "disagree": 0}, "on_each_pair's_order": {"agree": 3, "disagree": 0}}, "RPBE against r²SCAN": {"on_each_member's_sign": {"agree": 3, "disagree": 0}, "on_each_pair's_order": {"agree": 3, "disagree": 0}, "mean_difference": -0.08, "mean_absolute_difference_as_percent_of_the_mean_size": 3.6, "mean_absolute_difference_in_changes_between_members_as_percent_of_their_mean_size": 10.5}, "PBEsol against r²SCAN": {"on_each_member's_sign": {"agree": 3, "disagree": 0}, "on_each_pair's_order": {"agree": 3, "disagree": 0}, "mean_difference": 0.0733, "mean_absolute_difference_as_percent_of_the_mean_size": 3.3, "mean_absolute_difference_in_changes_between_members_as_percent_of_their_mean_size": 11.3}}}, {"quantity": "shift from the substrate's own line, of a surface atom that the species has changed, in eV", "methods_and_checks": ["Plane-wave PAW DFT in VASP 6.6.1, as the difference of total energies with and without a core hole, corrected on a surface for the hole's periodic images. Each functional takes the same structure, which r²SCAN+rVV10 in our DFT code relaxed, mostly from a learned potential's proposal. Each element's binding energies are tied to one measured line, so the functionals' agreement on their size shows little, and it's their changes between members that test them. The runs have a frozen core, and on our test molecules r²SCAN's 2p shifts of Al, Si, P and S were on average 6 to 7% larger than all-electron PySCF's, by up to 0.6 eV, and some metals' were off by as large a share or more. A small shift whose initial- and final-state parts nearly cancel can be off by a larger one. A member with unlike atoms of an element gives the sort that its note names. Unless the quantity names an element, that atom can be of another element from one member to the next, as the one that binds comes first. Outside metals each face has its own zero, its vacuum level, so a change of binding energy between faces includes that of their potentials, and spectra wouldn't show it as it stands. Members can differ in their site and coverage, and their own records have the known errors."], "members": [{"member": "BH3", "note": "2p3/2 of surface Ni bonded to H and 4 Si, and to B of the species; its sort is unchecked against measurements", "r²SCAN": -0.64, "RPBE": -0.62, "PBEsol": -0.61}, {"member": "BCl3", "note": "2p3/2 of surface Ni bonded to 4 Si, and to Cl of the species; its sort is unchecked against measurements", "r²SCAN": -0.83, "RPBE": -0.82, "PBEsol": -0.8}, {"member": "BMe3", "note": "2p3/2 of surface Ni bonded to H and 4 Si, and to C and B of the species; its sort is unchecked against measurements", "r²SCAN": -0.59, "RPBE": -0.57, "PBEsol": -0.55}], "agreement": {"margin": 0.1, "all methods": {"on_each_member's_sign": {"agree": 3, "disagree": 0}, "on_each_pair's_order": {"agree": 2, "disagree": 0, "too_close_to_tell": 1}}, "RPBE against r²SCAN": {"on_each_member's_sign": {"agree": 3, "disagree": 0}, "on_each_pair's_order": {"agree": 2, "disagree": 0, "too_close_to_tell": 1}, "mean_difference": 0.0167, "mean_absolute_difference_as_percent_of_the_mean_size": 2.4, "mean_absolute_difference_in_changes_between_members_as_percent_of_their_mean_size": 4.2}, "PBEsol against r²SCAN": {"on_each_member's_sign": {"agree": 3, "disagree": 0}, "on_each_pair's_order": {"agree": 2, "disagree": 0, "too_close_to_tell": 1}, "mean_difference": 0.0333, "mean_absolute_difference_as_percent_of_the_mean_size": 4.9, "mean_absolute_difference_in_changes_between_members_as_percent_of_their_mean_size": 4.2}}}]}